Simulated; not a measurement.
{"formula": "Tl5InO4", "space_group": "C2/m", "property": "refractive index and optical absorption", "method": {"name": "r²SCAN+rVV10 by independent particles, moved to HSE06's gap, without excitons, local fields, phonons or spin–orbit coupling", "program": "dft", "known_error": "In our tests on 54 crystals with direct gaps over 1.2 eV, it missed the refractive index measured below the gap by 3% on average, while Abbe numbers were about a quarter too high, and absorption near the edge was often only half the measured."}, "notes": ["Local fields would lower the index and the absorption most for light polarised perpendicular to its layers. In our tests on four layered semiconductors, that index less the one within the layers was 0.2 to 0.6 too high, so a large birefringence may be half the real one, and a small one many times too small or of the wrong sign. If p, d or f levels of Tl form a band edge, spin–orbit coupling mixes them, which can shrink the spread between polarisations.", "Coordinates of k are in the reciprocal axes of the conventional cell.", "The remaining notes are on the crystal's structure and ground state.", "The gap of an oxide of Zn, Cd, In or tetravalent Sn in r²SCAN+rVV10 is often half the real one."], "caution": "Some of these results are doubtful; see the notes after them.", "structure": {"cell": {"a": 16.107, "b": 3.368, "c": 7.508, "beta": 102.33}, "sites": [["Tl", "2a", 0, 0, 0], ["Tl", "4i", 0.3363, 0, 0.2], ["Tl", "4i", 0.3458, 0, 0.6762], ["In", "2c", 0, 0, 0.5], ["O", "4i", 0.1382, 0, 0.5484], ["O", "4i", 0.4948, 0, 0.3041]], "relaxed_in": "r²SCAN+rVV10", "starting_structure": "a calculated one from the Alexandria database"}, "values": {"refractive_index_at_long_wavelengths": 3.04, "electronic_permittivity": 9.22, "refractive_index_at_589_nm": 3.3, "refractive_index_at_589_nm_by_polarisation": {"along b": 3.21, "at 20° from c": 3.33, "at 32° from a": 3.39}, "birefringence_at_long_wavelengths": 0.341, "birefringence_at_589_nm": 0.181, "abbe_number": null, "onset_of_direct_absorption_at_1_per_μm_eV": 1.29, "onset_above_band_gap_eV": 0.61, "onset_of_direct_absorption_at_10_per_μm_eV": 1.64, "direct_absorption_at_589_nm_per_μm": 15, "efficiency_of_an_ideal_solar_cell_0.5_μm_thick_by_direct_absorption_percent": 12.8}, "ground_state": {"method": "r²SCAN+rVV10", "program": "dft", "energy_above_hull_meV_per_atom": 22, "magnetic_order": "none"}, "notes_on_the_results": {"notes": ["Every transition is moved up by 0.24 eV, which makes the least direct gap 1.29 eV, as in HSE06. The band gap in HSE06 is 0.68 eV, and without phonons nothing is absorbed between the two.", "The transition across r²SCAN+rVV10's least direct gap, at a point near k = (0.29, 0.45, −0.14), is allowed: its Kane energy 2|p|²/m is 1.09 eV, as a mean over polarisations.", "Some polarisation reaches 1 per μm at 1.29 eV, and at 1.42 eV all of them do, a spread of 0.13 eV. The first polarisation lies along b and the last at 46° from c, 90° apart.", "Up to 8 eV, the mean ε₂, smoothed by 0.1 eV, has peaks of 8.5 at 2.8 eV and 9.4 at 4.0 eV.", "Light of 589 nm lies above the direct gap, so the index there is the real part of a complex one, which we haven't tested and which can change fast with the wavelength. The mean index rises by 0.0852 from 656 to 486 nm, for an Abbe number of 27.1, which doesn't count, since the crystal absorbs at or near those wavelengths.", "Sunlight (AM1.5G) offers 61.1 mA/cm² above the band gap of 0.68 eV, of which a film 500 nm thick on a mirror, with no reflection at its front, absorbs 36.0 by direct transitions. With only the radiative loss of a perfect absorber with that gap, a film's efficiency would be 12.8%. With so indirect a gap a real film also absorbs with a phonon's help, as silicon does, and could be far more efficient.", "Spin–orbit coupling, which is left out, narrows the least direct gap by 0.11 eV, and may move the onsets by as much.", "The onsets share the error of HSE06's gap. In our tests on 27 semiconductors to which it gave under 1 eV, HSE06 missed the measured gap by 0.2 eV on average."]}, "run_times": {"this_property": ["HSE06 single point with band energies (10 atoms, 96 k-points, bands at 6 k-points): 39 s on 16 vCPUs (Intel Xeon).", "r²SCAN+rVV10 single point with independent-particle optics (10 atoms, 192 k-points, 96-point k-mesh for the optics, 90 bands, k·p interpolation between the k-points): 63 s on 4 vCPUs (Intel Xeon).", "r²SCAN+rVV10 single point with independent-particle optics (10 atoms, 192 k-points, 1 k-point for the optics, 15 empty bands): 43 s on 4 vCPUs (Intel Xeon).", "Together these used 17 vCPU-minutes."]}}